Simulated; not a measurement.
{"formula": "LiBiCu2O4", "space_group": "P4/nmm", "property": "magnetic ground state among collinear orders", "method": {"name": "r²SCAN+U (U = 3 eV on Cu)", "program": "dft", "known_error": "It can choose the wrong order, or give one to a crystal that really has none, and on three antiferromagnets of divalent Cu in our tests, r²SCAN with a U made the strongest coupling 1.3 to 1.9 times the measured one. Its competing phases and elements may have used any of our builds. Put on one zero, their energies agreed within 0.13 meV per atom in nine of ten, but about one magnetic run in fifty ended in another state."}, "notes": ["The moments are spins alone, and a site's is that within a sphere whose radius is about 0.4 of its atom's shortest bond.", "The values with spin–orbit coupling rest on a further run, with no atom moved and the spins started along c. All the others leave it out.", "In our tests on ten oxides and oxychlorides of divalent Cu, the gap in r²SCAN with a U missed measured ones by 0.4 eV on average, and was from 1.0 too narrow to 0.4 too wide.", "Where Cu is beyond divalent, the gap and the moments can be false: r²SCAN with a U gave both to LaCuO₃, whose films are paramagnetic metals (Wang et al., arXiv:2504.07369, 2025)."], "caution": "Some of these results are doubtful; see the notes after them.", "structure": {"origin_choice": 2, "cell": {"a": 6.767, "c": 4.391}, "sites": [["Li", "2a", 0.75, 0.25, 0], ["Bi", "2c", 0.25, 0.25, 0.0313], ["Cu", "4e", 0, 0, 0.5], ["O", "8i", 0.25, 0.5248, 0.2823]], "relaxed_in": "r²SCAN+U (U = 3 eV on Cu)", "starting_structure": "a calculated one from the Materials Project"}, "values": {"magnetic_order": "antiferromagnetic", "kind_of_order_is_decided_in_this_method": true, "net_moment_μB_per_formula_unit": 0.0, "site_moments_μB": {"Cu": [0.63, -0.63], "O": [0.13, -0.13, 0.0]}, "with_spin_orbit": {"sizes_of_spin_moments_μB": {"Cu": 0.63}}, "without_it_on_the_same_k_points": {"sizes_of_spin_moments_μB": {"Cu": 0.63}}, "list_of_orders": [{"order": "the ground state's order (spins opposed in half of the Cu–Cu pairs at 3.37 Å, none at 4.43 Å and all at 4.77 Å)", "energy_meV_per_magnetic_atom": -35}, {"order": "spins opposed in half of the Cu–Cu pairs at 3.37 Å, all at 4.43 Å and half at 4.77 Å", "energy_meV_per_magnetic_atom": -34}, {"order": "spins opposed in half of the Cu–Cu pairs at 3.37 Å, all at 4.43 Å and all at 4.77 Å", "energy_meV_per_magnetic_atom": -31}, {"order": "spins opposed in half of the Cu–Cu pairs at 3.37 Å, none at 4.43 Å and half at 4.77 Å", "energy_meV_per_magnetic_atom": -30}, {"order": "spins opposed in all of the Cu–Cu pairs at 3.37 Å, all at 4.43 Å and none at 4.77 Å", "energy_meV_per_magnetic_atom": -29}, {"order": "parallel spins", "energy_meV_per_magnetic_atom": 0}]}, "ground_state": {"method": "r²SCAN+U", "program": "dft", "energy_above_hull_meV_per_atom": 14}, "notes_on_the_results": {"notes": ["By their coarse meshes of k-points, the list's energies can be several meV off.", "Spins are opposed in half of the Cu–Cu pairs at 3.38 Å and in none at 4.39 Å. The spins form alternating (100) layers, 3.4 Å apart.", "This is the lowest state found from 16 collinear starts. The list's distances and energies, per Cu, are from rougher runs with fewer k-points, on the structure relaxed from parallel spins. With the two compared states relaxed and with the full k-points, this state lies 40 meV per Cu below parallel spins. The list leaves out further states, from −29 up.", "In its magnetic order, a distortion strains the crystal by up to 2.1% and shifts atoms by up to 0.06 Å, which is averaged out in the structure that is given.", "The electrons with a U may settle in several states, and this is the lowest that a search found in this cell."]}}